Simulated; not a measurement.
{"formula": "Ag2SnSe2S", "space_group": "Cmc2_1", "property": "spontaneous polarisation and its reversal", "method": {"name": "r²SCAN+rVV10, with a search for a non-polar structure from which the Berry phase could be followed, at 0 K", "program": "The DFT code, with our own scripts for that search"}, "notes": ["The reference was relaxed with its symmetry held, and is given with its own axes, origin and order of sites.", "The values leave out spin–orbit coupling.", "The remaining notes are on the crystal's structure and ground state.", "The ground state's two gaps alone don't show whether spin–orbit coupling has inverted the bands.", "r²SCAN+rVV10 puts Cu's and Ag's filled d levels too high, so such a compound's gap is typically 0.6 to 1.1 eV too narrow, and can close."], "caution": "Some of these results are doubtful; see the notes after them.", "structure": {"cell": {"a": 12.503, "b": 7.321, "c": 6.826}, "sites": [["Ag", "8b", 0.1468, 0.1588, 0], ["Sn", "4a", 0, 0.3321, 0.4787], ["Se", "8b", 0.1698, 0.179, 0.3802], ["S", "4a", 0, 0.3509, 0.8475]], "relaxed_in": "r²SCAN+rVV10", "starting_structure": "a calculated one from the Alexandria database"}, "values": {"spontaneous_polarisation_μC_per_cm2": null, "switching_barrier_upper_bound_meV_per_atom": null, "polar_well_depth_upper_bound_meV_per_atom": null, "ideal_switching_field_upper_bound_MV_per_cm": null, "reference_energy_above_the_crystal_meV_per_atom": 86.3, "reference_structure": {"space_group": "Cmcm", "cell": {"a": 13.854, "b": 7.79, "c": 5.649}, "sites": [["Ag", "8g", 0.1624, 0.1583, 0.25], ["Sn", "4c", 0, 0.6672, 0.25], ["Se", "8g", 0.1614, 0.813, 0.25], ["S", "4c", 0, 0.3531, 0.25]]}}, "ground_state": {"method": "r²SCAN+rVV10", "program": "dft", "energy_above_hull_meV_per_atom": 39, "magnetic_order": "none"}, "notes_on_the_results": {"notes": ["No polarisation or barrier is given. The reference is a non-polar structure halfway to the reversed crystal, but it has no gap, or one under 0.15 eV, in r²SCAN+rVV10 (whose gaps are usually too narrow). Routes that move the atoms far, as a large turn of a group does, or that shear the cell much, as sliding layers do, aren't tried.", "With no path to it, a reference this high says little of how firmly the crystal is polar, and no depth is given for the polar well."], "on_the_method": {"known_error": "In our tests on eight crystals a second program repeated the reference's energy within about 4 meV per atom, but those references all had sound paths to their crystals, and lay less than 200 meV per atom above them."}}, "run_times": {"this_property": ["r²SCAN+rVV10 relaxation, 2 runs (12 atoms): 50 s (120 k-points, 9 steps) and 2.2 min (72 k-points, 15 steps) on 16 vCPUs (AMD EPYC).", "r²SCAN+rVV10 single point (12 atoms, 300 k-points): 26 s on 16 vCPUs (Intel Xeon).", "Together these used 56 vCPU-minutes."]}}